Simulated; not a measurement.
{"formula": "RbTmS2", "space_group": "R-3m", "property": "dielectric response", "method": {"name": "r²SCAN perturbation theory for the field, and r²SCAN+rVV10 finite displacements for the vibrations, at 0 K", "program": "our DFT code", "known_error": "In our tests against measurements, in r²SCAN, electronic permittivities of main-group and closed-shell compounds were typically 4% too high (65 crystals), and static ones under 20 were 4% off (85, mostly measured at room temperature), but no tested crystal had 4f in the core without being an oxide."}, "notes": ["The indices and the reflectance, at normal incidence, hold well below the gap and above the vibrations, and the polarisability is by Clausius and Mossotti's relation. A single permittivity is a mean over directions, and the single index and the reflectance follow from the mean electronic permittivity. The principal indices are listed lowest first, and the birefringence is their spread.", "Tensors have x along a and y in the plane of a and b, and a Born tensor is that of the atom at its site's listed position, with a row for each direction of the field.", "The listed frequencies are harmonic, at Γ and transverse, with each degenerate set given once. Stability away from Γ wasn't calculated.", "The remaining notes are on the crystal's structure and ground state.", "Tm is calculated as trivalent, with its 4f electrons held in the core, so their moment and levels are left out. Its PAW file is pslibrary's, regenerated with an added f projector that was set by agreement with VASP.", "Tm's empty 4f level may really lie below the conduction band, and narrow the gap.", "The gap in r²SCAN+rVV10 is usually too narrow, unless a real 4f level lies inside it."], "structure": {"cell": {"a": 3.978, "c": 22.794}, "sites": [["Rb", "3a", 0, 0, 0], ["Tm", "3b", 0, 0, 0.5], ["S", "6c", 0, 0, 0.2304]], "relaxed_in": "r²SCAN+rVV10", "starting_structure": "a measured one from the Crystallography Open Database"}, "values": {"static_permittivity": 10.7, "electronic_permittivity": 4.48, "ionic_permittivity": 6.18, "refractive_index": 2.12, "principal_refractive_indices": [1.981, 2.181, 2.181], "birefringence": 0.2, "reflectance_below_the_gap": 0.128, "electronic_polarisability_Å3_per_formula_unit": 13.4, "static_permittivity_tensor": [[12.4, 0, 0], [0, 12.4, 0], [0, 0, 7.21]], "electronic_permittivity_tensor": [[4.76, 0, 0], [0, 4.76, 0], [0, 0, 3.92]], "born_charges_e": [{"site": "Rb", "mean": 1.3, "tensor": [[1.03, 0, 0], [0, 1.03, 0], [0, 0, 1.84]]}, {"site": "Tm", "mean": 3.42, "tensor": [[4.17, 0, 0], [0, 4.17, 0], [0, 0, 1.91]]}, {"site": "S", "mean": -2.36, "tensor": [[-2.6, 0, 0], [0, -2.6, 0], [0, 0, -1.87]]}], "infrared_active_frequencies_cm-1": [75, 128, 182, 247], "permittivity_that_each_adds": [0.0, 0.51, 5.09, 0.59], "other_optical_frequencies_cm-1": [221, 287], "highest_polar_longitudinal_frequency_cm-1": 301}, "ground_state": {"method": "r²SCAN+rVV10", "program": "our DFT code", "energy_above_hull_meV_per_atom": 0, "magnetic_order_without_4f_moments": "none"}, "notes_on_the_results": {"notes": ["Of the 6.18 that the ions add to the mean permittivity, 5.09 comes from the vibration at 182 cm⁻¹ (kinetic energy 79% S and 19% Tm), 0.59 from that at 247 cm⁻¹ (73% S and 27% Tm) and 0.51 from that at 128 cm⁻¹ (73% Rb and 20% Tm). The polar vibrations' mean frequency, weighted by what each adds and taken over inverse squares, is 179 cm⁻¹.", "The lowest optical vibration's kinetic energy is 71% Rb and 28% Tm, and the highest one's 100% S.", "The structure's symmetry forbids piezoelectricity."]}, "run_times": {"this_property": ["Our DFT code, r²SCAN+rVV10 finite-difference Γ-point phonons with their ground state (4 atoms, 100 k-points): 3.4 min on 4 vCPUs (AMD EPYC).", "Our DFT code, r²SCAN DFPT permittivity and Born charges with their ground state (4 atoms, 100 k-points, 240-point k-mesh for the field's response in a reduced basis, 1,920-point k-mesh for the sum of the electric susceptibility): 2.4 min on 4 vCPUs (AMD EPYC).", "Together these used 23 vCPU-minutes."]}}